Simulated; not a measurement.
{"series": "A molecule breaks one of a surface atom's bonds (the etchant: HF; the proton's relay: HF; the surface: amorphous Si₃N₄ with 4.3 NH₂ and 4.3 NH per nm²; the site: 2; the atom's end groups: F; the atom's bonds to the solid: 3; the kind of bond: one to the solid)", "what_changes": "the bond", "about": "These values are gathered from the members' own records, and the series may have further members that aren't given here. A pair of members is compared in the methods that have both. The methods disagree on it if two put it in opposite orders, each by more than any stated margin, and it's otherwise too close to tell if one is within that margin. Signs are counted likewise. A percentage is null where the mean size is within the margin. Agreement between methods doesn't show that they're right.", "quantities": [{"quantity": "the barrier from the lowest earlier minimum on the surface to the saddle, in eV", "methods_and_checks": ["Plane-wave PAW DFT on slabs in VASP 6.6.1, with no zero-point terms. A learned potential proposed the structures, r²SCAN+rVV10 converged them, and any other method is a single point on those. Where 17 saddles from the same search were set against experiments, mostly for small molecules on silicon and metals, r²SCAN+rVV10's energy from the gas was off by 0.38 eV on average (70% of their mean size), and too low in 16. Against seven measured activation energies of eliminations from silanes, halodisilanes and germanes in the gas, r²SCAN+rVV10 with zero-point terms was off by 0.18 eV on average (8%), and missed our mark on the changes between like reactions (0.28 eV off, or about 100% of their mean size). On those molecules ωB97M-V (7%) and CCSD(T) (5%) met our marks. The highest step of one atom's removal didn't predict the measured activation energies of eight whole etches of Si and SiO₂, and missed our mark. Three of those, all by halogens or their atoms, had a stage for which no path to a stable product was found, and the other five were off by 0.8 eV on average (about 80%). These checks, and any counts of repeated searches, are from calculations in our DFT code, another code. The quickest 26 of 28 steps that were searched afresh in both codes had the same sort of outcome, though in one a search found only a part of the path. Their r²SCAN+rVV10 barriers and other energies differed by a mean 0.018 eV (under 2%), and by at most 0.05 eV but for two reaction energies (0.13 and 0.28 eV), whose searches probably found different products. The other 2 weren't compared. RPBE has no dispersion term, so can put a state that dispersion binds, as it does a large adsorbed molecule, far too high. The methods' agreement is therefore also counted without it."], "members": [{"member": "to *N (a back bond)", "note": "Its own record lists a doubt. In its adsorbed complex a proton is shared or has passed to a base.", "r²SCAN+rVV10": 1.59, "HSE06-D3(BJ)": 1.68, "rev-vdW-DF2": 1.6, "RPBE": 1.65}, {"member": "to *NH (a back bond)", "note": "Its own record lists a doubt. Its path starts with one bond already parted, for which no saddle was located. In its adsorbed complex a proton is shared or has passed to a base. Its path passes a lower adduct in which the bond stays as a dative one (intermediate 2, 1.28 eV below the product in r²SCAN+rVV10 with the relay still bound, and perhaps far less without it), and like steps that are written as additions stop at that adduct.", "r²SCAN+rVV10": 2.36, "HSE06-D3(BJ)": 2.43, "rev-vdW-DF2": 2.4, "RPBE": 2.52}], "agreement": {"margin": 0.03, "all methods but RPBE": {"on_each_member's_sign": {"agree": 2, "disagree": 0}, "on_each_pair's_order": {"agree": 1, "disagree": 0}}, "all methods": {"on_each_member's_sign": {"agree": 2, "disagree": 0}, "on_each_pair's_order": {"agree": 1, "disagree": 0}}, "HSE06-D3(BJ) against r²SCAN+rVV10": {"on_each_member's_sign": {"agree": 2, "disagree": 0}, "on_each_pair's_order": {"agree": 1, "disagree": 0}, "mean_difference": 0.08, "mean_absolute_difference_as_percent_of_the_mean_size": 4.1, "mean_absolute_difference_in_changes_between_members_as_percent_of_their_mean_size": 2.6}, "rev-vdW-DF2 against r²SCAN+rVV10": {"on_each_member's_sign": {"agree": 2, "disagree": 0}, "on_each_pair's_order": {"agree": 1, "disagree": 0}, "mean_difference": 0.025, "mean_absolute_difference_as_percent_of_the_mean_size": 1.3, "mean_absolute_difference_in_changes_between_members_as_percent_of_their_mean_size": 3.9}, "RPBE against r²SCAN+rVV10": {"on_each_member's_sign": {"agree": 2, "disagree": 0}, "on_each_pair's_order": {"agree": 1, "disagree": 0}, "mean_difference": 0.11, "mean_absolute_difference_as_percent_of_the_mean_size": 5.6, "mean_absolute_difference_in_changes_between_members_as_percent_of_their_mean_size": 13.0}}}, {"quantity": "the largest rise on the whole way from the reactants to the products, any desorption included, in eV", "methods_and_checks": ["Plane-wave PAW DFT on slabs in VASP 6.6.1, with no zero-point terms. A learned potential proposed the structures, r²SCAN+rVV10 converged them, and any other method is a single point on those. Where 17 saddles from the same search were set against experiments, mostly for small molecules on silicon and metals, r²SCAN+rVV10's energy from the gas was off by 0.38 eV on average (70% of their mean size), and too low in 16. Against seven measured activation energies of eliminations from silanes, halodisilanes and germanes in the gas, r²SCAN+rVV10 with zero-point terms was off by 0.18 eV on average (8%), and missed our mark on the changes between like reactions (0.28 eV off, or about 100% of their mean size). On those molecules ωB97M-V (7%) and CCSD(T) (5%) met our marks. The highest step of one atom's removal didn't predict the measured activation energies of eight whole etches of Si and SiO₂, and missed our mark. Three of those, all by halogens or their atoms, had a stage for which no path to a stable product was found, and the other five were off by 0.8 eV on average (about 80%). These checks, and any counts of repeated searches, are from calculations in our DFT code, another code. The quickest 26 of 28 steps that were searched afresh in both codes had the same sort of outcome, though in one a search found only a part of the path. Their r²SCAN+rVV10 barriers and other energies differed by a mean 0.018 eV (under 2%), and by at most 0.05 eV but for two reaction energies (0.13 and 0.28 eV), whose searches probably found different products. The other 2 weren't compared. RPBE has no dispersion term, so can put a state that dispersion binds, as it does a large adsorbed molecule, far too high. The methods' agreement is therefore also counted without it."], "members": [{"member": "to *N (a back bond)", "note": "Its own record lists a doubt. In its adsorbed complex a proton is shared or has passed to a base.", "r²SCAN+rVV10": 1.59, "HSE06-D3(BJ)": 1.68, "rev-vdW-DF2": 1.6, "RPBE": 1.65}, {"member": "to *NH (a back bond)", "note": "Its own record lists a doubt. Its path starts with one bond already parted, for which no saddle was located. In its adsorbed complex a proton is shared or has passed to a base. Its path passes a lower adduct in which the bond stays as a dative one (intermediate 2, 1.28 eV below the product in r²SCAN+rVV10 with the relay still bound, and perhaps far less without it), and like steps that are written as additions stop at that adduct. It includes the relay's own desorption.", "r²SCAN+rVV10": 2.97, "HSE06-D3(BJ)": 2.96, "rev-vdW-DF2": 2.93, "RPBE": 2.77}], "agreement": {"margin": 0.03, "all methods but RPBE": {"on_each_member's_sign": {"agree": 2, "disagree": 0}, "on_each_pair's_order": {"agree": 1, "disagree": 0}}, "all methods": {"on_each_member's_sign": {"agree": 2, "disagree": 0}, "on_each_pair's_order": {"agree": 1, "disagree": 0}}, "HSE06-D3(BJ) against r²SCAN+rVV10": {"on_each_member's_sign": {"agree": 2, "disagree": 0}, "on_each_pair's_order": {"agree": 1, "disagree": 0}, "mean_difference": 0.04, "mean_absolute_difference_as_percent_of_the_mean_size": 2.2, "mean_absolute_difference_in_changes_between_members_as_percent_of_their_mean_size": 7.2}, "rev-vdW-DF2 against r²SCAN+rVV10": {"on_each_member's_sign": {"agree": 2, "disagree": 0}, "on_each_pair's_order": {"agree": 1, "disagree": 0}, "mean_difference": -0.015, "mean_absolute_difference_as_percent_of_the_mean_size": 1.1, "mean_absolute_difference_in_changes_between_members_as_percent_of_their_mean_size": 3.6}, "RPBE against r²SCAN+rVV10": {"on_each_member's_sign": {"agree": 2, "disagree": 0}, "on_each_pair's_order": {"agree": 1, "disagree": 0}, "mean_difference": -0.07, "mean_absolute_difference_as_percent_of_the_mean_size": 5.7, "mean_absolute_difference_in_changes_between_members_as_percent_of_their_mean_size": 18.8}}}, {"quantity": "the saddle's energy from the gas, in eV", "methods_and_checks": ["Plane-wave PAW DFT on slabs in VASP 6.6.1, with no zero-point terms. A learned potential proposed the structures, r²SCAN+rVV10 converged them, and any other method is a single point on those. Where 17 saddles from the same search were set against experiments, mostly for small molecules on silicon and metals, r²SCAN+rVV10's energy from the gas was off by 0.38 eV on average (70% of their mean size), and too low in 16. Against seven measured activation energies of eliminations from silanes, halodisilanes and germanes in the gas, r²SCAN+rVV10 with zero-point terms was off by 0.18 eV on average (8%), and missed our mark on the changes between like reactions (0.28 eV off, or about 100% of their mean size). On those molecules ωB97M-V (7%) and CCSD(T) (5%) met our marks. The highest step of one atom's removal didn't predict the measured activation energies of eight whole etches of Si and SiO₂, and missed our mark. Three of those, all by halogens or their atoms, had a stage for which no path to a stable product was found, and the other five were off by 0.8 eV on average (about 80%). These checks, and any counts of repeated searches, are from calculations in our DFT code, another code. The quickest 26 of 28 steps that were searched afresh in both codes had the same sort of outcome, though in one a search found only a part of the path. Their r²SCAN+rVV10 barriers and other energies differed by a mean 0.018 eV (under 2%), and by at most 0.05 eV but for two reaction energies (0.13 and 0.28 eV), whose searches probably found different products. The other 2 weren't compared. RPBE has no dispersion term, so can put a state that dispersion binds, as it does a large adsorbed molecule, far too high. The methods' agreement is therefore also counted without it."], "members": [{"member": "to *N (a back bond)", "note": "Its own record lists a doubt. In its adsorbed complex a proton is shared or has passed to a base.", "r²SCAN+rVV10": -0.23, "HSE06-D3(BJ)": 0.02, "rev-vdW-DF2": -0.14, "RPBE": 0.59}, {"member": "to *NH (a back bond)", "note": "Its own record lists a doubt. Its path starts with one bond already parted, for which no saddle was located. In its adsorbed complex a proton is shared or has passed to a base. Its path passes a lower adduct in which the bond stays as a dative one (intermediate 2, 1.28 eV below the product in r²SCAN+rVV10 with the relay still bound, and perhaps far less without it), and like steps that are written as additions stop at that adduct.", "r²SCAN+rVV10": 0.54, "HSE06-D3(BJ)": 0.78, "rev-vdW-DF2": 0.66, "RPBE": 1.46}], "agreement": {"margin": 0.03, "all methods but RPBE": {"on_each_member's_sign": {"agree": 1, "disagree": 0, "too_close_to_tell": 1}, "on_each_pair's_order": {"agree": 1, "disagree": 0}}, "all methods": {"on_each_member's_sign": {"agree": 1, "disagree": 1}, "on_each_pair's_order": {"agree": 1, "disagree": 0}}, "HSE06-D3(BJ) against r²SCAN+rVV10": {"on_each_member's_sign": {"agree": 1, "disagree": 0, "too_close_to_tell": 1}, "on_each_pair's_order": {"agree": 1, "disagree": 0}, "mean_difference": 0.245, "mean_absolute_difference_as_percent_of_the_mean_size": 63.6, "mean_absolute_difference_in_changes_between_members_as_percent_of_their_mean_size": 1.3}, "rev-vdW-DF2 against r²SCAN+rVV10": {"on_each_member's_sign": {"agree": 2, "disagree": 0}, "on_each_pair's_order": {"agree": 1, "disagree": 0}, "mean_difference": 0.105, "mean_absolute_difference_as_percent_of_the_mean_size": 27.3, "mean_absolute_difference_in_changes_between_members_as_percent_of_their_mean_size": 3.9}, "RPBE against r²SCAN+rVV10": {"on_each_member's_sign": {"agree": 1, "disagree": 1}, "on_each_pair's_order": {"agree": 1, "disagree": 0}, "mean_difference": 0.87, "mean_absolute_difference_as_percent_of_the_mean_size": 226.0, "mean_absolute_difference_in_changes_between_members_as_percent_of_their_mean_size": 13.0}}}, {"quantity": "the adsorption energy, in eV", "methods_and_checks": ["Plane-wave PAW DFT on slabs in VASP 6.6.1, with no zero-point terms. A learned potential proposed the structures, r²SCAN+rVV10 converged them, and any other method is a single point on those. Where 17 saddles from the same search were set against experiments, mostly for small molecules on silicon and metals, r²SCAN+rVV10's energy from the gas was off by 0.38 eV on average (70% of their mean size), and too low in 16. Against seven measured activation energies of eliminations from silanes, halodisilanes and germanes in the gas, r²SCAN+rVV10 with zero-point terms was off by 0.18 eV on average (8%), and missed our mark on the changes between like reactions (0.28 eV off, or about 100% of their mean size). On those molecules ωB97M-V (7%) and CCSD(T) (5%) met our marks. The highest step of one atom's removal didn't predict the measured activation energies of eight whole etches of Si and SiO₂, and missed our mark. Three of those, all by halogens or their atoms, had a stage for which no path to a stable product was found, and the other five were off by 0.8 eV on average (about 80%). These checks, and any counts of repeated searches, are from calculations in our DFT code, another code. The quickest 26 of 28 steps that were searched afresh in both codes had the same sort of outcome, though in one a search found only a part of the path. Their r²SCAN+rVV10 barriers and other energies differed by a mean 0.018 eV (under 2%), and by at most 0.05 eV but for two reaction energies (0.13 and 0.28 eV), whose searches probably found different products. The other 2 weren't compared. RPBE has no dispersion term, so can put a state that dispersion binds, as it does a large adsorbed molecule, far too high. The methods' agreement is therefore also counted without it."], "members": [{"member": "to *N (a back bond)", "note": "Its own record lists a doubt. In its adsorbed complex a proton is shared or has passed to a base.", "r²SCAN+rVV10": -1.82, "HSE06-D3(BJ)": -1.65, "rev-vdW-DF2": -1.74, "RPBE": -1.05}, {"member": "to *NH (a back bond)", "note": "Its own record lists a doubt. Its path starts with one bond already parted, for which no saddle was located. In its adsorbed complex a proton is shared or has passed to a base. Its path passes a lower adduct in which the bond stays as a dative one (intermediate 2, 1.28 eV below the product in r²SCAN+rVV10 with the relay still bound, and perhaps far less without it), and like steps that are written as additions stop at that adduct.", "r²SCAN+rVV10": -1.82, "HSE06-D3(BJ)": -1.65, "rev-vdW-DF2": -1.74, "RPBE": -1.06}], "agreement": {"margin": 0.03, "all methods but RPBE": {"on_each_member's_sign": {"agree": 2, "disagree": 0}, "on_each_pair's_order": {"agree": 0, "disagree": 0, "too_close_to_tell": 1}}, "all methods": {"on_each_member's_sign": {"agree": 2, "disagree": 0}, "on_each_pair's_order": {"agree": 0, "disagree": 0, "too_close_to_tell": 1}}, "HSE06-D3(BJ) against r²SCAN+rVV10": {"on_each_member's_sign": {"agree": 2, "disagree": 0}, "on_each_pair's_order": {"agree": 0, "disagree": 0, "too_close_to_tell": 1}, "mean_difference": 0.17, "mean_absolute_difference_as_percent_of_the_mean_size": 9.3, "mean_absolute_difference_in_changes_between_members_as_percent_of_their_mean_size": null}, "rev-vdW-DF2 against r²SCAN+rVV10": {"on_each_member's_sign": {"agree": 2, "disagree": 0}, "on_each_pair's_order": {"agree": 0, "disagree": 0, "too_close_to_tell": 1}, "mean_difference": 0.08, "mean_absolute_difference_as_percent_of_the_mean_size": 4.4, "mean_absolute_difference_in_changes_between_members_as_percent_of_their_mean_size": null}, "RPBE against r²SCAN+rVV10": {"on_each_member's_sign": {"agree": 2, "disagree": 0}, "on_each_pair's_order": {"agree": 0, "disagree": 0, "too_close_to_tell": 1}, "mean_difference": 0.765, "mean_absolute_difference_as_percent_of_the_mean_size": 42.0, "mean_absolute_difference_in_changes_between_members_as_percent_of_their_mean_size": null}}}, {"quantity": "the reaction energy, in eV", "methods_and_checks": ["Plane-wave PAW DFT on slabs in VASP 6.6.1, with no zero-point terms. A learned potential proposed the structures, r²SCAN+rVV10 converged them, and any other method is a single point on those. Where 17 saddles from the same search were set against experiments, mostly for small molecules on silicon and metals, r²SCAN+rVV10's energy from the gas was off by 0.38 eV on average (70% of their mean size), and too low in 16. Against seven measured activation energies of eliminations from silanes, halodisilanes and germanes in the gas, r²SCAN+rVV10 with zero-point terms was off by 0.18 eV on average (8%), and missed our mark on the changes between like reactions (0.28 eV off, or about 100% of their mean size). On those molecules ωB97M-V (7%) and CCSD(T) (5%) met our marks. The highest step of one atom's removal didn't predict the measured activation energies of eight whole etches of Si and SiO₂, and missed our mark. Three of those, all by halogens or their atoms, had a stage for which no path to a stable product was found, and the other five were off by 0.8 eV on average (about 80%). These checks, and any counts of repeated searches, are from calculations in our DFT code, another code. The quickest 26 of 28 steps that were searched afresh in both codes had the same sort of outcome, though in one a search found only a part of the path. Their r²SCAN+rVV10 barriers and other energies differed by a mean 0.018 eV (under 2%), and by at most 0.05 eV but for two reaction energies (0.13 and 0.28 eV), whose searches probably found different products. The other 2 weren't compared. RPBE has no dispersion term, so can put a state that dispersion binds, as it does a large adsorbed molecule, far too high. The methods' agreement is therefore also counted without it."], "members": [{"member": "to *N (a back bond)", "note": "Its own record lists a doubt. In its adsorbed complex a proton is shared or has passed to a base. It's to the lowest product found, which is at another bond or site than the path. The path's own is -1.39 eV in r²SCAN+rVV10.", "r²SCAN+rVV10": -2.25, "HSE06-D3(BJ)": -2.11, "rev-vdW-DF2": -1.9, "RPBE": -1.71}, {"member": "to *NH (a back bond)", "note": "Its own record lists a doubt. In its adsorbed complex a proton is shared or has passed to a base. Its path passes a lower adduct in which the bond stays as a dative one (intermediate 2, 1.28 eV below the product in r²SCAN+rVV10 with the relay still bound, and perhaps far less without it), and like steps that are written as additions stop at that adduct. It's to the lowest product found. The path's own is +1.15 eV in r²SCAN+rVV10. The lowest product also has N54–Si62 formed, which its energy includes.", "r²SCAN+rVV10": 1.04, "HSE06-D3(BJ)": 1.23, "rev-vdW-DF2": 1.08, "RPBE": 1.63}], "agreement": {"margin": 0.03, "all methods but RPBE": {"on_each_member's_sign": {"agree": 2, "disagree": 0}, "on_each_pair's_order": {"agree": 1, "disagree": 0}}, "all methods": {"on_each_member's_sign": {"agree": 2, "disagree": 0}, "on_each_pair's_order": {"agree": 1, "disagree": 0}}, "HSE06-D3(BJ) against r²SCAN+rVV10": {"on_each_member's_sign": {"agree": 2, "disagree": 0}, "on_each_pair's_order": {"agree": 1, "disagree": 0}, "mean_difference": 0.165, "mean_absolute_difference_as_percent_of_the_mean_size": 10.0, "mean_absolute_difference_in_changes_between_members_as_percent_of_their_mean_size": 1.5}, "rev-vdW-DF2 against r²SCAN+rVV10": {"on_each_member's_sign": {"agree": 2, "disagree": 0}, "on_each_pair's_order": {"agree": 1, "disagree": 0}, "mean_difference": 0.195, "mean_absolute_difference_as_percent_of_the_mean_size": 11.9, "mean_absolute_difference_in_changes_between_members_as_percent_of_their_mean_size": 9.4}, "RPBE against r²SCAN+rVV10": {"on_each_member's_sign": {"agree": 2, "disagree": 0}, "on_each_pair's_order": {"agree": 1, "disagree": 0}, "mean_difference": 0.565, "mean_absolute_difference_as_percent_of_the_mean_size": 34.3, "mean_absolute_difference_in_changes_between_members_as_percent_of_their_mean_size": 1.5}}}]}